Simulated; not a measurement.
{"formula": "Ba2Ca(BO3)2", "space_group": "C2/m", "property": "band gap", "method": {"name": "HSE06, without phonons or spin–orbit coupling, but for the values that name the coupling", "program": "dft"}, "values": {"band_gap_eV": 5.89, "gap_type": "direct", "valence_top_at": "Γ", "conduction_bottom_at": "Γ", "least_direct_gap_eV": 5.89, "band_gap_with_spin_orbit_eV": 5.9}, "structure": {"cell": {"a": 9.675, "b": 5.446, "c": 6.642, "beta": 119.55}, "sites": [["Ba", "4i", 0.2115, 0, 0.6846], ["Ca", "2a", 0, 0, 0], ["B", "4i", 0.4372, 0, 0.2449], ["O", "4i", 0.2772, 0, 0.1759], ["O", "8j", 0.0176, 0.2805, 0.2733]], "relaxed_in": "r²SCAN", "starting_structure": "a measured one from the Crystallography Open Database"}, "ground_state": {"method": "r²SCAN", "program": "dft", "energy_above_hull_meV_per_atom": 0, "band_gap_eV": 4.81, "magnetic_order": "none"}, "notes_on_the_results": {"notes": ["The gap with spin–orbit coupling is HSE06's, plus the 0.01 eV that the coupling adds to the gap in r²SCAN on this structure."], "on_the_method": {"known_error": "In our tests on crystals other than halides to which it gave 4 to 6 eV, HSE06 missed 14 measured band gaps by 0.4 eV on average, nearly always too narrow, and 28 edges of absorption by as much, either way."}}, "run_times": {"this_property": ["HSE06 single point (11 atoms, 36 k-points): 15 s on 16 vCPUs (AMD EPYC).", "r²SCAN+SOC single point with band energies (11 atoms, 60 k-points, with a search for the band edges): 36 s on 16 vCPUs (AMD EPYC).", "Together these used 14 vCPU-minutes.", "Of these, the runs added for a study of the band edges with spin–orbit coupling used 9.6 vCPU-minutes."]}}